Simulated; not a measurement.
{"formula": "Na2Ca3I8", "space_group": "C2/m", "property": "electric field gradients and quadrupole couplings", "method": {"name": "r²SCAN+rVV10", "program": "dft", "known_error": "In our tests on 74 crystals, 83 quadrupole couplings of various elements lay typically 10% from the measured ones, and within 25% four times in five, though small ones can be far off."}, "notes": ["The gradients are for atoms at rest. Vzz is the tensor's principal value of largest size. A coupling is the size of eQVzz/h, for the isotope's tabulated quadrupole moment Q (Stone, IAEA, INDC(NDS)-0833, 2021). A site's number counts its element's sites in the structure's order.", "Spin–orbit coupling is left out, which can move the gradients at and beside I. In our tests it moved some heavy elements' by next to nothing, and Bi's in Bi₂Se₃ by over half.", "The remaining notes are on the crystal's structure and ground state.", "The gap of a halide in r²SCAN+rVV10 is typically 25 to 35% too narrow, by our tests.", "With spin–orbit coupling a gap in r²SCAN+rVV10 is usually too narrow, so it needn't be nearer the real one than the gap without."], "caution": "Some of these results are doubtful; see the notes after them.", "values": {"sites": {"Na": {"Vzz_1e21_V_per_m2": 0.22, "asymmetry": 0.11, "isotope": "23Na", "quadrupole_coupling_size_MHz": 0.548, "highest_NQR_line_MHz": 0.275}, "Ca1": {"Vzz_1e21_V_per_m2": -0.131, "asymmetry": 0.93, "isotope": "43Ca", "quadrupole_coupling_size_MHz": 0.129, "highest_NQR_line_MHz": 0.025}, "Ca2": {"Vzz_1e21_V_per_m2": 0.37, "asymmetry": 0.19, "isotope": "43Ca", "quadrupole_coupling_size_MHz": 0.363, "highest_NQR_line_MHz": 0.077}, "I1": {"Vzz_1e21_V_per_m2": 5.35, "asymmetry": 0.52, "Vzz_axis": "at 71° to its shortest bond (to Ca)", "isotope": "127I", "quadrupole_coupling_size_MHz": 89.0, "highest_NQR_line_MHz": 25.5}, "I2": {"Vzz_1e21_V_per_m2": -12.9, "asymmetry": 0.14, "Vzz_axis": "at 72° to its shortest bond (to Na)", "isotope": "127I", "quadrupole_coupling_size_MHz": 215, "highest_NQR_line_MHz": 64.2}, "I3": {"Vzz_1e21_V_per_m2": -13.0, "asymmetry": 0.29, "Vzz_axis": "at 67° to its shortest bond (to Na)", "isotope": "127I", "quadrupole_coupling_size_MHz": 217, "highest_NQR_line_MHz": 63.9}}}, "structure": {"cell": {"a": 14.514, "b": 9.037, "c": 7.749, "beta": 91.28}, "sites": [["Na", "4i", 0.274, 0, 0.9816], ["Ca", "2a", 0, 0, 0], ["Ca", "4h", 0, 0.2548, 0.5], ["I", "4i", 0.1226, 0, 0.3357], ["I", "4i", 0.3758, 0, 0.64], ["I", "8j", 0.1256, 0.2373, 0.8347]], "relaxed_in": "r²SCAN+rVV10", "starting_structure": "a calculated one from the Alexandria database"}, "ground_state": {"method": "r²SCAN+rVV10", "program": "dft", "energy_above_hull_meV_per_atom": 27, "magnetic_order": "none"}, "notes_on_the_results": {"notes": ["By Löwdin's projections, I1's p orbital along the axis of Vzz holds 1.81 electrons, and the two across it 1.82 each on average; I2's p orbital along the axis of Vzz holds 1.90 electrons, and the two across it 1.81 each on average; I3's p orbital along the axis of Vzz holds 1.90 electrons, and the two across it 1.82 each on average. These counts move charge from anions to cations, so they compare only between sites with like neighbours, and to about 0.03 electron. In our tests an imbalance of under 0.2 electron followed the gradient poorly.", "Where the asymmetry is near 1, Vzz's sign and axis say little.", "The remaining notes are on the crystal's structure and ground state.", "The crystal's relaxation moved far from the starting structure."]}, "run_times": {"this_property": ["r²SCAN+rVV10 single point with electric field gradients (13 atoms, 80 k-points): 19 s on 16 vCPUs (Intel Xeon).", "r²SCAN+rVV10 single point (13 atoms, 80 k-points): 13 s on 16 vCPUs (AMD EPYC).", "Together these used 8.5 vCPU-minutes."]}}